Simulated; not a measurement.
{"formula": "ScNbCo2Bi2", "space_group": "Pmn2_1", "property": "phonon spectrum", "method": {"name": "harmonic phonons by finite displacements in r²SCAN", "program": "The DFT code for the forces and phonopy 4.13 for the interpolation, with our own scripts for the force constants and sums", "known_error": "In our tests of r²SCAN on insulators without moments, the highest optical frequency at Γ, without any longitudinal shift, was typically 1.3% from the measured one (91 crystals) and the entropy at 298 K 1.2% (62), with nine in ten within about 6 and 4%, but one soft polar mode was 30% too low."}, "notes": ["The force constants are from frozen waves at 8 distinct wavevectors, on a superlattice that is at least 8 Å across.", "The LO–TO splitting is from Born charges and ε∞ found by perturbation theory with r²SCAN.", "The optical frequencies at Γ are without the shift of the longitudinal modes.", "On a superlattice under 10 Å across the displacements may be off by 5% or more, since it has few of the long waves on which they rest.", "The sums over the modes are given whether or not the crystal survives to each temperature, and leave out anharmonicity and thermal expansion.", "An instability between the calculated wavevectors could be missed, as could a weak one to a uniform strain.", "The Debye temperature is that of a Debye spectrum with the same mean frequency, and can lie far from the usual one, which rests on the sound waves.", "The dispersion's lines are in the reciprocal axes of the conventional cell, and run from Γ up to the wave that doubles the primitive cell. A point with * is interpolated, which is least sure for the lowest branches, and can make a real mode imaginary. At ζ = 0 the longitudinal modes have their shift for that direction. On a superlattice under 10 Å across, a low mode with * can be off by half or more, as one was in our test of HfVGe.", "Wavevectors q are in the reciprocal axes of the conventional cell.", "The vibrations are calculated without spin–orbit coupling, which can shift them with such heavy atoms.", "The remaining notes are on the crystal's structure and ground state.", "r²SCAN puts the magnetic metals Cr, Fe and Co too low in energy beside many of their compounds, so one that has been made can seem unstable, most of all where that element is among its competing phases."], "caution": "The crystal's structure or ground state is in some doubt; see the notes after the results.", "structure": {"cell": {"a": 4.323, "b": 8.624, "c": 6.109}, "sites": [["Sc", "2a", 0, 0.1251, 0], ["Nb", "2a", 0, 0.6251, 0.0271], ["Co", "2a", 0, 0.3864, 0.2817], ["Co", "2a", 0, 0.8574, 0.2451], ["Bi", "2a", 0, 0.1213, 0.5], ["Bi", "2a", 0, 0.6283, 0.5297]], "relaxed_in": "r²SCAN", "starting_structure": "a calculated one from the Open Quantum Materials Database"}, "values": {"has_imaginary_modes": false, "highest_frequency_cm-1": 291, "optical_frequencies_at_gamma_cm-1": [73, 74, 75, 84, 86, 98, 98, 119, 120, 157, 166, 167, 173, 183, 188, 196, 202, 203, 213, 214, 214, 216, 224, 227, 234, 235, 236, 240, 240, 242, 251, 265, 271], "highest_longitudinal_frequency_at_gamma_cm-1": 291, "frequencies_at_zone_boundary_cm-1": {"q = (0, 1/2, 0)": [44, 48, 55, 58, 78, 80, 83, 87, 89, 96, 101, 102, 162, 169, 175, 175, 186, 193, 196, 200, 205, 209, 210, 218, 220, 224, 232, 233, 236, 239, 240, 242, 244, 251, 274, 291], "q = (0, 0, 1/2)": [56, 56, 58, 58, 98, 98, 98, 98, 111, 111, 129, 129, 157, 157, 165, 165, 175, 175, 200, 200, 204, 204, 212, 212, 216, 216, 224, 224, 231, 231, 240, 240, 264, 264, 276, 276], "q = (1/2, 0, 0)": [73, 73, 78, 78, 79, 79, 83, 83, 99, 99, 119, 119, 158, 158, 176, 176, 189, 189, 198, 198, 211, 211, 221, 221, 225, 225, 227, 227, 234, 234, 242, 242, 257, 257, 263, 263], "q = (0, 1/2, 1/2)": [73, 73, 80, 80, 83, 83, 88, 88, 112, 112, 119, 119, 158, 158, 170, 170, 177, 177, 197, 197, 204, 204, 211, 211, 212, 212, 226, 226, 235, 235, 240, 240, 266, 266, 274, 274], "q = (1/2, 1/2, 0)": [74, 74, 78, 78, 86, 86, 93, 93, 94, 94, 103, 103, 162, 162, 181, 181, 190, 190, 204, 204, 211, 211, 213, 213, 222, 222, 231, 231, 232, 232, 235, 235, 253, 253, 271, 271], "q = (1/2, 0, 1/2)": [78, 78, 84, 84, 98, 98, 99, 99, 114, 114, 128, 128, 160, 160, 169, 169, 184, 184, 200, 200, 202, 202, 214, 214, 222, 222, 230, 230, 234, 234, 242, 242, 246, 246, 262, 262], "q = (1/2, 1/2, 1/2)": [88, 88, 93, 93, 94, 94, 99, 99, 112, 112, 116, 116, 161, 161, 172, 172, 181, 181, 200, 200, 204, 204, 215, 215, 222, 222, 227, 227, 233, 233, 240, 240, 248, 248, 263, 263]}, "dispersion_cm-1": {"(ζ, 0, 0)": {"ζ = 0": [0, 0, 0, 73, 74, 75, 84, 86, 98, 99, 119, 120, 157, 166, 167, 173, 183, 188, 196, 202, 203, 213, 214, 216, 224, 224, 227, 234, 235, 236, 240, 240, 251, 265, 271, 282], "ζ = 1/4*": [45, 56, 74, 76, 80, 80, 88, 90, 94, 96, 101, 103, 166, 167, 170, 183, 185, 191, 201, 202, 207, 215, 216, 217, 221, 221, 224, 232, 234, 237, 238, 241, 243, 263, 268, 278], "ζ = 1/2": [73, 73, 78, 78, 79, 79, 83, 83, 99, 99, 119, 119, 158, 158, 176, 176, 189, 189, 198, 198, 211, 211, 221, 221, 225, 225, 227, 227, 234, 234, 242, 242, 257, 257, 263, 263]}, "(0, ζ, 0)": {"ζ = 0": [0, 0, 0, 73, 74, 75, 84, 86, 98, 99, 119, 120, 157, 166, 167, 177, 183, 188, 196, 202, 203, 213, 214, 215, 216, 226, 227, 235, 236, 240, 240, 242, 251, 257, 265, 291], "ζ = 1/4*": [24, 29, 44, 64, 77, 79, 83, 87, 88, 100, 110, 114, 160, 168, 170, 176, 184, 191, 196, 201, 203, 211, 212, 217, 220, 223, 230, 234, 237, 239, 240, 242, 248, 253, 271, 291], "ζ = 1/2": [44, 48, 55, 58, 78, 80, 83, 87, 89, 96, 101, 102, 162, 169, 175, 175, 186, 193, 196, 200, 205, 209, 210, 218, 220, 224, 232, 233, 236, 239, 240, 242, 244, 251, 274, 291]}, "(0, 0, ζ)": {"ζ = 0": [0, 0, 0, 73, 74, 75, 84, 86, 98, 99, 119, 120, 157, 166, 169, 173, 184, 188, 196, 202, 204, 213, 214, 215, 217, 224, 227, 234, 235, 240, 240, 242, 251, 265, 271, 282], "ζ = 1/4*": [31, 32, 66, 70, 74, 87, 91, 98, 98, 100, 121, 122, 160, 166, 166, 169, 178, 187, 198, 204, 206, 207, 211, 213, 214, 217, 227, 227, 234, 234, 240, 242, 263, 264, 270, 281], "ζ = 1/2": [56, 56, 58, 58, 98, 98, 98, 98, 111, 111, 129, 129, 157, 157, 165, 165, 175, 175, 200, 200, 204, 204, 212, 212, 216, 216, 224, 224, 231, 231, 240, 240, 264, 264, 276, 276]}}, "density_of_states": {"bin_width_cm-1": 20, "percent_of_modes": [0, 1, 2, 7, 14, 9, 1, 2, 10, 7, 17, 17, 8, 6, 1]}, "mean_frequency_cm-1": 174, "mean_frequency_by_element_cm-1": {"Sc": 216, "Nb": 179, "Co": 210, "Bi": 113}, "debye_temperature_of_the_mean_frequency_K": 333, "widest_gap_cm-1": 27, "branch_groups": [{"branches": 12, "range_cm-1": [0, 129], "kinetic_energy_percent": {"Bi": 80}}, {"branches": 24, "range_cm-1": [156, 291], "kinetic_energy_percent": {"Co": 46, "Sc": 23, "Nb": 22}}], "zero_point_energy_meV_per_atom": 32.3, "vibrational_free_energy_meV_per_atom": {"50 K": 32, "100 K": 28, "200 K": 10, "298 K": -18, "600 K": -149, "1000 K": -382}, "vibrational_entropy_J_per_K_mol_atoms": {"50 K": 3.0, "100 K": 10.5, "200 K": 23.5, "298 K": 32.5, "600 K": 49.4, "1000 K": 62.0}, "isochoric_heat_capacity_J_per_K_mol_atoms": {"50 K": 6.5, "100 K": 15.2, "200 K": 21.7, "298 K": 23.4, "600 K": 24.5, "1000 K": 24.8}, "isochoric_specific_heat_at_298_K_J_per_g_K": 0.208, "mean_on_site_force_constant_N_per_m": {"Sc": 129, "Nb": 189, "Co": 161, "Bi": 187}, "rms_displacement_along_one_axis_at_298_K_Å": {"Sc": 0.076, "Nb": 0.065, "Co": 0.069, "Bi": 0.067}, "rms_displacement_along_one_axis_at_0_K_Å": {"Sc": 0.044, "Nb": 0.034, "Co": 0.039, "Bi": 0.029}, "rms_displacement_by_axis_at_298_K_Å": {"Sc": {"a": 0.073, "b": 0.078, "c": 0.076}, "Nb": {"a": 0.068, "b": 0.064, "c": 0.064}, "Co": {"a": 0.07, "b": 0.069, "c": 0.069}, "Bi": {"a": 0.067, "b": 0.067, "c": 0.066}}}, "ground_state": {"method": "r²SCAN", "program": "dft", "energy_above_hull_meV_per_atom": 57, "magnetic_order": "none"}, "notes_on_the_results": {"notes": ["The zone's boundary is listed only where a wave doubles the cell. The softest mode there has 64% of its kinetic energy on Bi, 18% on Nb and 16% on Co, and moves the atoms mostly along c.", "The remaining notes are on the crystal's structure and ground state.", "Spin–orbit coupling narrows the gap in r²SCAN little, if at all. In our tests on such compounds of Pb, Bi or Po, that gap was typically 20 to 30% narrower than HSE06's, which may itself be too wide."]}, "run_times": {"this_property": ["r²SCAN single point (12 atoms, 256 k-points): 99 s on 4 vCPUs (Intel Xeon).", "r²SCAN single point, 96 runs: from 32 s (12 atoms, 256 k-points) to 3.5 min (24 atoms, 128 k-points) on 16 vCPUs, summing to 2.7 h.", "r²SCAN DFPT permittivity and Born charges with their ground state (12 atoms, 108 k-points, further k-points of its own for the field's response): 76 s on 16 vCPUs (Intel Xeon).", "phonopy, phonon spectrum and thermal properties from given force constants (12 atoms): 2 s on 4 vCPUs (AMD EPYC).", "phonopy, phonon density of states from given force constants (12 atoms): 1 s on 4 vCPUs (AMD EPYC).", "phonopy, phonon dispersion from given force constants (12 atoms): 1 s on 4 vCPUs (AMD EPYC).", "Together these used 43 vCPU-hours."]}}